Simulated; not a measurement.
{"formula": "BaAgO2", "space_group": "P4/mmm", "property": "orbital make-up of the electronic states", "method": {"name": "r²SCAN, with Löwdin's projections of the states", "program": "our DFT code", "known_error": "In our tests on 61 crystals, our DFT code and VASP agreed within 0.05 eV on a centre and 1 point on a share nine times in ten, but another choice of orbitals often changes a share by 10 to 60% of itself, and typically moves a centre by 0.1 eV, or by 0.3 for an early metal's d and 0.7 for a metal's p."}, "notes": ["Our DFT code projects the states on free atoms' orbitals, made orthogonal by Löwdin's method, and our own script averages over energy, so counts and shares are approximate.", "A shell's centre is the mean energy of the middle 80% of its filled states, over all its element's atoms, and its marks are the means around their 10% and 90% points. Its count includes its share of the bonds, so a formally empty shell has one too.", "What a shell has below the lowest energy that is counted, as in the 2s bands of N, O and F, is left out, so its count can be short.", "Energies are from the Fermi level, and states are counted down to −12 eV, or −17 for Ba 5p. A shell may have gaps between its marks, so its centre is a mean and needn't be a level. Weight in a distant band can pull a mark far out, and the centre too.", "Densities of states are of both spins, and are converged to about 5%, except beside narrow peaks and in dips. Those at the Fermi level are averaged over about 0.1 eV, so beside a steep edge they take in its tail.", "The rest of the states lies in shells that aren't named, such as most elements' outer s, or in no orbital, as between the atoms. Most metals' empty p shells aren't projected on, so their neighbours' counts and shares take in part of that weight.", "The empty d shell of Ba is projected on for the shares, and not for the counts.", "The d shell of Ba is wide enough to take in part of the neighbours' states, so its weight at the Fermi level can be too high.", "These states are calculated without spin–orbit coupling, which would split Ba 5p."], "caution": "The crystal's structure or ground state is in some doubt; see the notes after the results.", "structure": {"cell": {"a": 4.272, "c": 3.67}, "sites": [["Ag", "1a", 0, 0, 0], ["Ba", "1d", 0.5, 0.5, 0.5], ["O", "2f", 0, 0.5, 0]], "relaxed_in": "r²SCAN", "starting_structure": "a calculated one from the Materials Project"}, "values": {"filled_shells": {"Ag 4d": {"electrons_per_atom": 9.4, "centre_eV": -4.14, "lower_mark_eV": -5.5, "upper_mark_eV": -1.7}, "Ba 5p": {"electrons_per_atom": 5.9, "centre_eV": -11.25, "lower_mark_eV": -11.6, "upper_mark_eV": -10.1}, "O 2p": {"electrons_per_atom": 5.2, "centre_eV": -2.27, "lower_mark_eV": -5.3, "upper_mark_eV": -0.9}}, "states_at_the_fermi_level_per_eV_per_atom": 0.15, "mean_states_per_eV_per_atom_in_ranges_from_the_fermi_level": {"−1.5 to 0 eV": 0.88, "−0.3 to 0 eV": 0.17, "0 to 0.3 eV": 0.14, "0 to 1.5 eV": 0.12}, "shares_at_the_fermi_level_percent": {"O 2p": 52, "Ag 4d": 35, "Ba 5d": 1, "the rest": 12}, "states_at_the_fermi_level_per_eV_per_atom_of_its_element": {"Ag 4d": 0.21, "Ba 5d": 0.006, "O 2p": 0.15}}, "ground_state": {"method": "r²SCAN", "program": "our DFT code", "energy_above_hull_meV_per_atom": 0, "magnetic_order": "none"}, "notes_on_the_results": {"notes": ["Within 1.5 eV of the Fermi level the density of states, per eV and atom and averaged over about 0.1 eV, is highest (1.79) at −1.25 eV. It stays above half of that from −1.93 to −0.78 eV, which reaches beyond those 1.5 eV. Within 1.5 eV of the Fermi level it is lowest (0.099) at +1.30 eV.", "The remaining notes are on the crystal's structure and ground state.", "Learned potentials relaxed some other structures of this formula and put them higher, and DFT didn't calculate them, so one may still be lower.", "By the formula's charges, there are holes on its Ag or its anions, which r²SCAN may spread too far. So the real crystal may have moments or a gap, as most other salts with such holes do in our calculations."]}, "run_times": {"this_property": ["Our DFT code, r²SCAN single point with density of states, 2 runs (4 atoms, 640 k-points, 4,050-point k-mesh for the density of states): 12 to 20 s each on 4 vCPUs (AMD EPYC).", "Of these, the runs added for the analysis of the shells (methods run: r²SCAN) used 48 vCPU-seconds.", "Of these, the runs added for the analysis of the Fermi level (methods run: r²SCAN) used 80 vCPU-seconds.", "A calculation may also rest on runs that weren't added for it."]}}